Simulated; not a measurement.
{"fragment": "NH2", "formula": "H2N", "covered_by": "tmm*, 3 in the cell, or 2.2 a nm²", "abbreviations": {"tmm": "trimethylenemethane, C4H6"}, "face": "Ru(10-15)", "about": "Part of a network of reactions for the thermal atomic layer deposition of Ru on itself. The slab was cut from the crystal at rev-vdW-DF2's lattice (a = 2.711, c = 4.276 Å), and is 7.2 Å thick, with its lowest 50% of atoms held. It has narrow (0001) terraces, between steps of both close-packed sorts. In rev-vdW-DF2's tests of this slab with Cl, CO and an adatom, a finer k-mesh than the energies' moved an energy of adsorption by up to 0.01 eV (0.6%), a wider cell (where the site was the same) by 0.01 eV (0.6%), and more held layers by 0.13 eV (7.0%), where the percentages are of those energies' mean size.", "method": "Plane-wave PAW DFT in our DFT code. rev-vdW-DF2 made the structures and vibrations, from starts that learned potentials proposed, and r²SCAN+rVV10, optB88-vdW and RPBE are single points on those structures. optB88-vdW is close kin to rev-vdW-DF2, so their agreement shows little. RPBE has no dispersion, so it binds large fragments too weakly, to the slab and to each other. A star marks what is adsorbed. Energies are electronic, with no zero-point energy unless they say so. PET-MAD ran with D3 dispersion. The slab is Ru80, with its lowest 40 atoms held, in a cell of 1.35 nm² by 22.5 Å, with a dipole correction. Its k-mesh is 2×2 shifted for structures and 3×3 for energies, which are extrapolated from a Gaussian smearing of 0.2 eV. Each energy had a search for lower electronic states. rev-vdW-DF2's also tested for a magnet, and the other methods have spin only where it found one. In a bond or a structure the slab's atoms are marked (s) and the layer's (l), and z is from the slab's highest atom under the layer alone. Atoms count as bonded within 1.22 times the sum of their covalent radii plus 0.1 Å, and hollows of different stacking aren't told apart. Wavenumbers are with the slab held still, so by the reduced mass the stretch of a bond to one of its atoms is too low, by up to about half where that atom is much the lighter. The layer is held still too, so the stretch of a heavy atom's bond to one of its light atoms can be several times too low. The layer's copies are spectators, and whatever the equation names is added to them. Every structure has that same count, which stay whole on the slab but are arranged anew, and its energy is taken against the layer alone, as its own search arranged it, which needn't be the lowest way. What is added can squeeze the spectators into the rest of a small cell, which can cost more than on a wide face at this coverage. Only a metal atom that is added, bare or in a complex, may bond to spectators, and not if one of its ligands is their like. Any other bond to one counts as another species, and so as another step. Whether such a layer would form, or last at a process's temperature, isn't tested here.", "the_layer_alone_in_rev-vdW-DF2": {"copies_by_their_bonds": {"C to 1 Ru (×4)": 2, "C to 1 Ru (×3)": 1}}, "known_errors": ["Against 9 binding energies of H, O and small molecules on Ru, Rh and Ir, derived from measurements, the mean absolute error was 0.33 eV (29% of the mean size) in rev-vdW-DF2, 0.49 (43%) in r²SCAN+rVV10, 0.33 (29%) in optB88-vdW and 0.29 (25%) in RPBE. In rev-vdW-DF2, all of them were too strong. RPBE's error is mostly that of NH₃ and two alkanes, which it binds too weakly or not at all. In rev-vdW-DF2, 7 differences between them of over 0.2 eV (0.61 on average) were 25% off, and 100% had the right sign. So rev-vdW-DF2 missed our pass mark (0.2 eV and 25%, with differences under 50% off and 85% right in sign). Trends between faces are barely tested. No measured case had a halogen, a precursor or a large ligand, or was on Mo or a compound.", "That check is of clean faces. Among spectators only two values were checked, water's binding among O on Ru and CO's barrier to burning among O on Rh (with 0.44 of a layer, against the measured 0.5), and the mean absolute error was 0.18 eV (20% of the mean size) in rev-vdW-DF2, 0.33 (37%) in r²SCAN+rVV10, 0.18 (21%) in optB88-vdW and 0.27 (30%) in RPBE. These are too few for a pass.", "A lower arrangement may exist. A fragment that is no step's reactant has seldom had such a start.", "Of 161 random states and tops on covered faces, a search twice as long from another seed found one lower by over 0.1 eV for 29 (18%), by 1.12 eV at most, and only a higher one for 25. It found one for 1 of the 2 that had none.", "In 14 random cases with no spin in the narrower cells, VASP's r²SCAN+rVV10 gave the saddles' heights over their two ends within 0.008 eV of this program's on average (1.0% of their mean size), and 0.04 eV at worst."], "search": "The learned potential PET-MAD relaxed 64 starts, and then 32 changes to the lowest. Some were set aside, as a spectator broke up (7 starts); it bonded to a spectator (2 starts). Another learned potential relaxed the lowest again. DFT relaxed 5 of the proposed structures.", "reaction": "NH3(g) → NH2* + 0.5 H2(g)", "its_energy_eV": {"covered": {"rev-vdW-DF2": -1.2, "r²SCAN+rVV10": -1.22, "optB88-vdW": -1.25, "RPBE": -0.99, "range": "0.26 eV, 22% of their mean size (0.05 eV without RPBE)", "signs": "agree"}, "clean": {"rev-vdW-DF2": -1.28, "r²SCAN+rVV10": -1.37, "optB88-vdW": -1.29, "RPBE": -0.83}}, "rise_from_the_clean_face_eV": {"rev-vdW-DF2": 0.09, "r²SCAN+rVV10": 0.14, "optB88-vdW": 0.04, "RPBE": -0.15, "range": "0.29 eV, 276% of their mean size (0.10 eV without RPBE)", "signs": "differ, but only by RPBE's"}, "in_rev-vdW-DF2": {"bonded": "N to 2 Ru", "bonded_on_the_clean_face": "N to 2 Ru", "bonds_to_the_slab_Å": {"N1–Ru(s)": [2.1, 2.12]}, "own_bonds_Å": {"N1–H2": 1.02, "N1–H3": 1.02}, "bader_charge_e": -0.37, "bader_charges_e": {"N1": -1.08, "H2": 0.36, "H3": 0.35}, "work_function_eV": {"the_layer_alone": 4.23, "with_it": 4.06}, "wavenumbers_cm-1": "88 283 481 582 645 670 1477 3354 3447", "to_the_nearest_spectators_Å": ["H3–H(l) 2.71", "N1–H(l) 3.45", "H2–H(l) 3.62"], "structure_Å": "N1 0.00 0.00 1.51; H2 0.70 0.05 2.25; H3 -0.93 -0.11 1.93; Ru(s) 0.17 1.32 -0.14; Ru(s) 0.44 -1.25 -0.13; H(l) -2.93 -1.88 1.54; H(l) -1.52 3.06 1.99; H(l) 4.21 0.93 2.18"}, "run_times": ["a search for a fragment's layers with the learned potential PET-MAD (160 atoms): 4,257 s on 16 vCPUs (AMD EPYC).", "anneals by molecular dynamics, and relaxations with a learned potential, and not DFT (110 atoms): 30 s on one shared H100.", "relaxations with a learned potential, and not DFT, 2 runs (110 to 113 atoms): 2 s each on one shared H100.", "rev-vdW-DF2 relaxation of a slab in our DFT code, 10 runs (110 to 113 atoms): 142 to 416 s each on 16 vCPUs (AMD EPYC, Intel Xeon).", "rev-vdW-DF2 single point on a slab in our DFT code, with a search for lower electronic states, 4 runs (110 to 113 atoms): 73 to 1,200 s each on 16 vCPUs (AMD EPYC, Intel Xeon).", "a search for a fragment's poses with the learned potential PET-MAD (83 atoms): 108 s on 16 vCPUs (Intel Xeon).", "a search for a fragment's poses among spectators with the learned potential PET-MAD (113 atoms): 468 s on 16 vCPUs (Intel Xeon).", "r²SCAN+rVV10 single point on a slab in our DFT code, with a search for lower electronic states, 2 runs (110 to 113 atoms): 245 to 640 s each on 16 vCPUs (AMD EPYC, Intel Xeon).", "optB88-vdW single point on a slab in our DFT code, with a search for lower electronic states, 2 runs (110 to 113 atoms): 73 to 141 s each on 16 vCPUs (AMD EPYC, Intel Xeon).", "RPBE single point on a slab in our DFT code, with a search for lower electronic states, 2 runs (110 to 113 atoms): 63 to 80 s each on 16 vCPUs (AMD EPYC, Intel Xeon).", "rev-vdW-DF2 force constants of an adsorbate by finite differences in our DFT code (113 atoms): 389 s on 16 vCPUs (AMD EPYC)."]}